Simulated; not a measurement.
{"series": "Loss of X from LaCp2X as a radical, in the gas", "what_changes": "the ligand X", "about": "These values are gathered from the members' own records, and the series may have further members that aren't given here. A pair of members is compared in the methods that have both. The methods disagree on it if two put it in opposite orders, each by more than any stated margin, and it's otherwise too close to tell if one is within that margin. Signs are counted likewise. A percentage is null where the mean size is within the margin. Agreement between methods doesn't show that they're right.", "quantities": [{"quantity": "the reaction's enthalpy at 298 K, in kJ/mol", "methods_and_checks": ["Single points, in Gaussian bases, on PBE0-D3(BJ) structures, with shared vibrational and spin–orbit terms. CCSD(T) is in a triple-zeta basis, with MP2's correction to quadruple zeta. A member may never have been made. The check that follows covers only the members that are marked as within it. On 30 measured transition metals' bond enthalpies (nearly all to F, Cl or methyl, and none of them to Zr or Hf), ωB97M-V is off by a mean of 18 kJ/mol (4.8%), and passes the marks that were set beforehand."], "members": [{"member": "LaCp3 (X = Cp)", "note": "CCSD(T) is unsure for LaCp2, whose T1 diagnostic is 0.070.", "ωB97M-V": 432.7, "PBE0-D3(BJ)": 404.8, "r²SCAN-D4": 396.6, "ωB97M(2)": 428.1, "CCSD(T)": 429.3}, {"member": "LaCp2H (X = H)", "note": "CCSD(T) is unsure for LaCp2, whose T1 diagnostic is 0.070.", "ωB97M-V": 297.8, "PBE0-D3(BJ)": 274.4, "r²SCAN-D4": 276.6, "ωB97M(2)": 285.5, "CCSD(T)": 296.5}, {"member": "LaCp2Me (X = Me)", "note": "CCSD(T) is unsure for LaCp2, whose T1 diagnostic is 0.070.", "ωB97M-V": 273.3, "PBE0-D3(BJ)": 252.8, "r²SCAN-D4": 240.8, "ωB97M(2)": 262.4, "CCSD(T)": 267.5}, {"member": "LaCp2Et (X = Et)", "note": "CCSD(T) is unsure for LaCp2, whose T1 diagnostic is 0.070.", "ωB97M-V": 266.1, "PBE0-D3(BJ)": 243.1, "r²SCAN-D4": 231.3, "ωB97M(2)": 256.5, "CCSD(T)": 262.8}, {"member": "LaCp2(nPr) (X = nPr, propyl)", "note": "CCSD(T) is unsure for LaCp2, whose T1 diagnostic is 0.070.", "ωB97M-V": 270.8, "PBE0-D3(BJ)": 247.6, "r²SCAN-D4": 236.1, "ωB97M(2)": 261.8, "CCSD(T)": 268.5}, {"member": "LaCp2(iPr) (X = iPr, isopropyl)", "note": "CCSD(T) is unsure for LaCp2, whose T1 diagnostic is 0.070.", "ωB97M-V": 248.9, "PBE0-D3(BJ)": 222.9, "r²SCAN-D4": 214.6, "ωB97M(2)": 240.6, "CCSD(T)": 248.3}, {"member": "LaCp2(iBu) (X = iBu, isobutyl)", "note": "CCSD(T) is unsure for LaCp2, whose T1 diagnostic is 0.070.", "ωB97M-V": 273.3, "PBE0-D3(BJ)": 250.1, "r²SCAN-D4": 239.2, "ωB97M(2)": 265.0, "CCSD(T)": 271.8}, {"member": "LaCp2(tBu) (X = tBu, tert-butyl)", "note": "CCSD(T) is unsure for LaCp2, whose T1 diagnostic is 0.070.", "ωB97M-V": 239.1, "PBE0-D3(BJ)": 211.7, "r²SCAN-D4": 202.7, "ωB97M(2)": 232.5, "CCSD(T)": 241.1}, {"member": "LaCp2(CF3) (X = CF3, trifluoromethyl)", "note": "CCSD(T) is unsure for LaCp2, whose T1 diagnostic is 0.070.", "ωB97M-V": 358.0, "PBE0-D3(BJ)": 312.6, "r²SCAN-D4": 314.9, "ωB97M(2)": 341.7, "CCSD(T)": 347.5}, {"member": "LaCp2(vinyl) (X = vinyl, vinyl)", "note": "CCSD(T) is unsure for LaCp2, whose T1 diagnostic is 0.070.", "ωB97M-V": 339.4, "PBE0-D3(BJ)": 313.5, "r²SCAN-D4": 303.7, "ωB97M(2)": 330.8, "CCSD(T)": 334.0}, {"member": "LaCp2Ph (X = Ph)", "note": "CCSD(T) is unsure for LaCp2, whose T1 diagnostic is 0.070.", "ωB97M-V": 337.0, "PBE0-D3(BJ)": 311.5, "r²SCAN-D4": 299.5, "ωB97M(2)": 331.7, "CCSD(T)": 335.6}, {"member": "LaCp2(SiH3) (X = SiH3, silyl)", "note": "CCSD(T) is unsure for LaCp2, whose T1 diagnostic is 0.070.", "ωB97M-V": 263.4, "PBE0-D3(BJ)": 247.7, "r²SCAN-D4": 233.3, "ωB97M(2)": 252.7, "CCSD(T)": 261.3}, {"member": "LaCp2(SiMe3) (X = SiMe3, trimethylsilyl)", "note": "CCSD(T) is unsure for LaCp2, whose T1 diagnostic is 0.070.", "ωB97M-V": 238.9, "PBE0-D3(BJ)": 218.5, "r²SCAN-D4": 202.9, "ωB97M(2)": 228.9, "CCSD(T)": 240.7}, {"member": "LaCp2F (X = F)", "note": "CCSD(T) is unsure for LaCp2, whose T1 diagnostic is 0.070.", "ωB97M-V": 660.6, "PBE0-D3(BJ)": 632.7, "r²SCAN-D4": 644.6, "ωB97M(2)": 644.5, "CCSD(T)": 649.2}, {"member": "LaCp2Cl (X = Cl)", "note": "CCSD(T) is unsure for LaCp2, whose T1 diagnostic is 0.070.", "ωB97M-V": 535.5, "PBE0-D3(BJ)": 515.5, "r²SCAN-D4": 518.2, "ωB97M(2)": 521.0, "CCSD(T)": 523.9}, {"member": "LaCp2Br (X = Br)", "note": "CCSD(T) is unsure for LaCp2, whose T1 diagnostic is 0.070.", "ωB97M-V": 467.1, "PBE0-D3(BJ)": 457.2, "r²SCAN-D4": 459.3, "ωB97M(2)": 465.1, "CCSD(T)": 471.1}, {"member": "LaCp2I (X = I)", "note": "CCSD(T) is unsure for LaCp2, whose T1 diagnostic is 0.070.", "ωB97M-V": 393.9, "PBE0-D3(BJ)": 387.1, "r²SCAN-D4": 383.6, "ωB97M(2)": 396.3, "CCSD(T)": 402.0}, {"member": "LaCp2(NCO) (X = NCO, isocyanato)", "note": "CCSD(T) is unsure for LaCp2, whose T1 diagnostic is 0.070.", "ωB97M-V": 519.4, "PBE0-D3(BJ)": 501.3, "r²SCAN-D4": 493.9, "ωB97M(2)": 513.9, "CCSD(T)": 517.2}, {"member": "LaCp2(NH2) (X = NH2, amido)", "note": "CCSD(T) is unsure for LaCp2, whose T1 diagnostic is 0.070.", "ωB97M-V": 404.5, "PBE0-D3(BJ)": 379.2, "r²SCAN-D4": 373.3, "ωB97M(2)": 394.6, "CCSD(T)": 398.2}, {"member": "LaCp2(NHMe) (X = NHMe, methylamido)", "note": "CCSD(T) is unsure for LaCp2, whose T1 diagnostic is 0.070.", "ωB97M-V": 369.0, "PBE0-D3(BJ)": 344.9, "r²SCAN-D4": 338.2, "ωB97M(2)": 362.6, "CCSD(T)": 369.5}, {"member": "LaCp2(NHtBu) (X = NHtBu, tert-butylamido)", "note": "CCSD(T) is unsure for LaCp2, whose T1 diagnostic is 0.070.", "ωB97M-V": 376.8, "PBE0-D3(BJ)": 350.9, "r²SCAN-D4": 343.5, "ωB97M(2)": 370.4, "CCSD(T)": 377.2}, {"member": "LaCp2(NMe2) (X = NMe2, dimethylamido)", "note": "CCSD(T) is unsure for LaCp2, whose T1 diagnostic is 0.070.", "ωB97M-V": 345.4, "PBE0-D3(BJ)": 321.0, "r²SCAN-D4": 314.9, "ωB97M(2)": 339.2, "CCSD(T)": 346.8}, {"member": "LaCp2(NEtMe) (X = NEtMe, ethylmethylamido)", "note": "CCSD(T) is unsure for LaCp2, whose T1 diagnostic is 0.070.", "ωB97M-V": 344.2, "PBE0-D3(BJ)": 319.4, "r²SCAN-D4": 312.5, "ωB97M(2)": 338.1, "CCSD(T)": 346.4}, {"member": "LaCp2(NEt2) (X = NEt2, diethylamido)", "note": "CCSD(T) is unsure for LaCp2, whose T1 diagnostic is 0.070.", "ωB97M-V": 352.9, "PBE0-D3(BJ)": 325.7, "r²SCAN-D4": 318.7, "ωB97M(2)": 344.7, "CCSD(T)": 352.2}, {"member": "LaCp2(NiPr2) (X = NiPr2, diisopropylamido)", "note": "CCSD(T) is unsure for LaCp2, whose T1 diagnostic is 0.070.", "ωB97M-V": 363.0, "PBE0-D3(BJ)": 333.8, "r²SCAN-D4": 325.8, "ωB97M(2)": 354.0, "CCSD(T)": 360.4}, {"member": "LaCp2(hmds) (X = hmds, bis(trimethylsilyl)amido)", "ωB97M-V": 481.1, "PBE0-D3(BJ)": 450.4, "r²SCAN-D4": 440.0, "ωB97M(2)": 473.6}, {"member": "LaCp2(OH) (X = OH, hydroxo)", "note": "CCSD(T) is unsure for LaCp2, whose T1 diagnostic is 0.070.", "ωB97M-V": 529.0, "PBE0-D3(BJ)": 499.8, "r²SCAN-D4": 503.2, "ωB97M(2)": 517.7, "CCSD(T)": 521.2}, {"member": "LaCp2(OEt) (X = OEt, ethoxo)", "note": "CCSD(T) is unsure for LaCp2, whose T1 diagnostic is 0.070.", "ωB97M-V": 474.4, "PBE0-D3(BJ)": 445.0, "r²SCAN-D4": 443.7, "ωB97M(2)": 468.8, "CCSD(T)": 478.2}, {"member": "LaCp2(OiPr) (X = OiPr, isopropoxo)", "note": "CCSD(T) is unsure for LaCp2, whose T1 diagnostic is 0.070.", "ωB97M-V": 484.1, "PBE0-D3(BJ)": 454.7, "r²SCAN-D4": 452.6, "ωB97M(2)": 477.6, "CCSD(T)": 486.1}, {"member": "LaCp2(OtBu) (X = OtBu, tert-butoxo)", "note": "CCSD(T) is unsure for LaCp2, whose T1 diagnostic is 0.070.", "ωB97M-V": 487.2, "PBE0-D3(BJ)": 457.4, "r²SCAN-D4": 454.8, "ωB97M(2)": 480.9, "CCSD(T)": 489.5}, {"member": "LaCp2(OSiMe3) (X = OSiMe3, trimethylsiloxo)", "note": "CCSD(T) is unsure for LaCp2, whose T1 diagnostic is 0.070.", "ωB97M-V": 551.5, "PBE0-D3(BJ)": 522.0, "r²SCAN-D4": 518.2, "ωB97M(2)": 545.3, "CCSD(T)": 554.6}, {"member": "LaCp2(SH) (X = SH, sulfanyl)", "note": "CCSD(T) is unsure for LaCp2, whose T1 diagnostic is 0.070.", "ωB97M-V": 405.0, "PBE0-D3(BJ)": 388.8, "r²SCAN-D4": 385.4, "ωB97M(2)": 395.7, "CCSD(T)": 400.2}, {"member": "LaCp2(SMe) (X = SMe, methanethiolato)", "note": "CCSD(T) is unsure for LaCp2, whose T1 diagnostic is 0.070.", "ωB97M-V": 372.7, "PBE0-D3(BJ)": 353.0, "r²SCAN-D4": 351.1, "ωB97M(2)": 363.8, "CCSD(T)": 369.5}], "agreement": {"margin": 4.0, "all methods": {"on_each_member's_sign": {"agree": 33, "disagree": 0}, "on_each_pair's_order": {"agree": 498, "disagree": 9, "too_close_to_tell": 21}}, "PBE0-D3(BJ) against ωB97M-V": {"on_each_member's_sign": {"agree": 33, "disagree": 0}, "on_each_pair's_order": {"agree": 502, "disagree": 6, "too_close_to_tell": 20}, "mean_difference": -24.4, "mean_absolute_difference_as_percent_of_the_mean_size": 6.3, "mean_absolute_difference_in_changes_between_members_as_percent_of_their_mean_size": 5.9}, "r²SCAN-D4 against ωB97M-V": {"on_each_member's_sign": {"agree": 33, "disagree": 0}, "on_each_pair's_order": {"agree": 503, "disagree": 6, "too_close_to_tell": 19}, "mean_difference": -29.9, "mean_absolute_difference_as_percent_of_the_mean_size": 7.7, "mean_absolute_difference_in_changes_between_members_as_percent_of_their_mean_size": 7.4}, "ωB97M(2) against ωB97M-V": {"on_each_member's_sign": {"agree": 33, "disagree": 0}, "on_each_pair's_order": {"agree": 509, "disagree": 0, "too_close_to_tell": 19}, "mean_difference": -8.18, "mean_absolute_difference_as_percent_of_the_mean_size": 2.2, "mean_absolute_difference_in_changes_between_members_as_percent_of_their_mean_size": 3.3}, "CCSD(T) against ωB97M-V": {"on_each_member's_sign": {"agree": 32, "disagree": 0}, "on_each_pair's_order": {"agree": 479, "disagree": 1, "too_close_to_tell": 16}, "mean_difference": -1.77, "mean_absolute_difference_as_percent_of_the_mean_size": 1.0, "mean_absolute_difference_in_changes_between_members_as_percent_of_their_mean_size": 4.3}}}, {"quantity": "the length of the bond that breaks, in Å", "methods_and_checks": ["Relaxed in PBE0-D3(BJ), in the DFT code. On 33 measured gas-phase bond lengths, PBE0-D3(BJ) is off by a mean of 0.009 Å (0.5%), and passes the marks that were set beforehand."], "members": [{"member": "LaCp2H (X = H)", "PBE0-D3(BJ)": 2.107}, {"member": "LaCp2Me (X = Me)", "PBE0-D3(BJ)": 2.487}, {"member": "LaCp2Et (X = Et)", "PBE0-D3(BJ)": 2.484}, {"member": "LaCp2(nPr) (X = nPr, propyl)", "PBE0-D3(BJ)": 2.491}, {"member": "LaCp2(iPr) (X = iPr, isopropyl)", "PBE0-D3(BJ)": 2.474}, {"member": "LaCp2(iBu) (X = iBu, isobutyl)", "PBE0-D3(BJ)": 2.485}, {"member": "LaCp2(tBu) (X = tBu, tert-butyl)", "PBE0-D3(BJ)": 2.483}, {"member": "LaCp2(CF3) (X = CF3, trifluoromethyl)", "PBE0-D3(BJ)": 2.55}, {"member": "LaCp2(vinyl) (X = vinyl, vinyl)", "PBE0-D3(BJ)": 2.441}, {"member": "LaCp2Ph (X = Ph)", "PBE0-D3(BJ)": 2.447}, {"member": "LaCp2(SiH3) (X = SiH3, silyl)", "PBE0-D3(BJ)": 3.037}, {"member": "LaCp2(SiMe3) (X = SiMe3, trimethylsilyl)", "PBE0-D3(BJ)": 3.045}, {"member": "LaCp2F (X = F)", "PBE0-D3(BJ)": 2.117}, {"member": "LaCp2Cl (X = Cl)", "PBE0-D3(BJ)": 2.638}, {"member": "LaCp2Br (X = Br)", "PBE0-D3(BJ)": 2.802}, {"member": "LaCp2I (X = I)", "PBE0-D3(BJ)": 3.041}, {"member": "LaCp2(NCO) (X = NCO, isocyanato)", "PBE0-D3(BJ)": 2.331}, {"member": "LaCp2(NH2) (X = NH2, amido)", "PBE0-D3(BJ)": 2.268}, {"member": "LaCp2(NHMe) (X = NHMe, methylamido)", "PBE0-D3(BJ)": 2.26}, {"member": "LaCp2(NHtBu) (X = NHtBu, tert-butylamido)", "PBE0-D3(BJ)": 2.271}, {"member": "LaCp2(NMe2) (X = NMe2, dimethylamido)", "PBE0-D3(BJ)": 2.261}, {"member": "LaCp2(NEtMe) (X = NEtMe, ethylmethylamido)", "PBE0-D3(BJ)": 2.264}, {"member": "LaCp2(NEt2) (X = NEt2, diethylamido)", "PBE0-D3(BJ)": 2.292}, {"member": "LaCp2(NiPr2) (X = NiPr2, diisopropylamido)", "PBE0-D3(BJ)": 2.293}, {"member": "LaCp2(hmds) (X = hmds, bis(trimethylsilyl)amido)", "PBE0-D3(BJ)": 2.336}, {"member": "LaCp2(OH) (X = OH, hydroxo)", "PBE0-D3(BJ)": 2.135}, {"member": "LaCp2(OEt) (X = OEt, ethoxo)", "PBE0-D3(BJ)": 2.13}, {"member": "LaCp2(OiPr) (X = OiPr, isopropoxo)", "PBE0-D3(BJ)": 2.128}, {"member": "LaCp2(OtBu) (X = OtBu, tert-butoxo)", "PBE0-D3(BJ)": 2.127}, {"member": "LaCp2(OSiMe3) (X = OSiMe3, trimethylsiloxo)", "PBE0-D3(BJ)": 2.158}, {"member": "LaCp2(SH) (X = SH, sulfanyl)", "PBE0-D3(BJ)": 2.733}, {"member": "LaCp2(SMe) (X = SMe, methanethiolato)", "PBE0-D3(BJ)": 2.72}]}]}